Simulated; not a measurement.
{"material": "amorphous Sn₆₅In₂₁Ga₉Zn₅ oxide", "family": "amorphous oxide semiconductors", "design": {"base": "Sn", "second": "Zn", "second_percent": 5, "third": "Ga", "third_percent": 9, "fourth": "In", "fourth_percent": 21}, "nominal_atomic_percent": {"Ga": 3.21, "In": 7.5, "O": 64.29, "Sn": 23.21, "Zn": 1.79}, "method": "One cell of this glass, which learned potentials quenched from the melt and DFT then relaxed. One cell's values scatter about the glass's. Springs kept the hot anions from pairing. So fast a quench leaves more disorder than a real glass has, and the composition may really crystallise or unmix. VASP then calculated the cells in r²SCAN+rVV10 at one k-point, without spin. A cell counts as relaxed if no force is over 0.15 eV/Å. A learned potential proposes how the ions follow a strain or a field, and directions in which it slides are pinned. That can leave one cell's modulus a fifth too high. The moduli are Voigt's averages, an upper bound. Neighbours are counted within 1.32 times the cation's usual distance to its three nearest anions, and their means are over the cations. The mean bond length averages each kind of bond's median. The formation energy is from the elements' crystals and molecules, whose runs had their own cutoff and k-meshes, with no correction. The electrons' responses are plain r²SCAN's. ε∞ is from our DFT code, by perturbation theory on a 3×3×3 mesh, with the cells as VASP had relaxed them. The ions' part of κ is VASP's, with Born charges from a finite field at one k-point. The spectrum is VASP's, of independent electrons on a 3×3×3 mesh, with the empty bands raised by HSE06's shift. Tauc's line is fitted where α is 30,000 to 200,000 per cm, and no gap is given where it ends well below the cells' lowest transitions. The index is at 633 nm, from our DFT code's ε∞, with that spectrum's dispersion.", "check_against_measurements": {"summary": "Against measurements on dense films and bulk glasses of oxides and oxynitrides, this method's mean error, and its root-mean-square error in a change, were: density 1% low and 5% (45 cases); Young's modulus 18% low and 21% (29 cases); index 1% high and 3% (34 cases); dielectric constant κ 3% low and 37% (76 cases); Tauc gap 13% low and 23% (31 cases, and 1 with no value). Over amorphous materials of all sorts, they were 1% high and 2% for 50 bond lengths, and 1% high and 13% for 53 coordination numbers. No formation energy or thermal conductivity was compared. Those cases had ε∞ from VASP's finite field at one k-point, so the index and κ with our DFT code's ε∞ haven't been compared with measurements.", "properties": {"density": {"bar": "met", "least_change_taken_as_resolved": "12%"}, "Young's modulus": {"bar": "missed, with an error in a change of 21% (23% among films), against a bar of 11% and 64% for predicting no change", "least_change_taken_as_resolved": "26%"}, "refractive index": {"bar": "missed, with an error in a change of 4.1% among films, against a bar of 3.5% and 19% for predicting no change", "least_change_taken_as_resolved": "7%"}, "dielectric constant κ": {"bar": "missed, with an error in a change of 37% (45% among films), against a bar of 15% and 90% for predicting no change", "least_change_taken_as_resolved": "57%"}, "mean bond length": {"bar": "missed, with an error in a change of 2.7% among films, against a bar of 2% and 22% for predicting no change", "least_change_taken_as_resolved": "4%"}, "mean coordination number": {"bar": "missed, with an error in a change of 13% (15% among films), against a bar of 10% and 69% for predicting no change", "least_change_taken_as_resolved": "17%"}}}, "atoms_in_the_cell": {"Ga": 4, "In": 8, "O": 65, "Sn": 23, "Zn": 1}, "density_g_per_cm3": 6.316, "youngs_modulus_gpa": 111.203, "mean_coordination": 5.417, "mean_bond_length_angstrom": 2.059, "formation_energy_ev_per_atom": -1.764, "static_dielectric_constant": 14.175, "refractive_index": 2.097, "bulk_modulus_gpa": 105.049, "shear_modulus_gpa": 42.009, "electronic_dielectric_constant": 4.177, "hse06_gap_between_levels_at_gamma_ev": 2.267, "failures": [], "structure_from_the_learned_potential": {"cubic_cell_side_angstrom": 10.991, "positions_angstrom": {"Ga": [[10.186, 10.645, 1.054], [6.792, 2.928, 3.405], [6.719, 5.642, 1.68], [9.634, 2.485, 10.458]], "In": [[5.453, 2.515, 6.416], [4.928, 5.917, 9.367], [10.663, 0.491, 7.905], [6.443, 3.282, 9.875], [0.893, 3.479, 6.376], [9.607, 4.149, 3.293], [1.44, 2.545, 1.176], [8.902, 5.488, 9.811]], "O": [[3.886, 9.637, 9.98], [8.527, 8.568, 9.872], [0.742, 5.366, 7.384], [4.261, 7.323, 4.942], [3.646, 9.507, 6.993], [2.386, 1.222, 10.649], [8.616, 5.055, 6.157], [6.414, 1.216, 10.426], [10.564, 1.554, 0.768], [6.88, 2.324, 7.965], [9.983, 2.162, 4.085], [10.162, 10.954, 5.564], [7.845, 6.36, 0.356], [1.9, 1.283, 2.856], [3.353, 3.212, 1.903], [2.163, 6.103, 1.687], [5.64, 4.604, 0.401], [6.905, 5.425, 8.692], [2.093, 9.08, 0.827], [2.38, 4.054, 10.717], [7.238, 2.539, 5.171], [5.078, 3.301, 3.956], [4.98, 5.723, 2.619], [4.6, 3.774, 9.098], [2.656, 4.817, 4.499], [9.964, 8.388, 1.359], [7.026, 7.466, 2.349], [6.257, 9.949, 8.673], [7.396, 7.962, 6.808], [1.814, 7.514, 5.969], [6.06, 9.387, 0.782], [10.518, 4.014, 9.81], [10.159, 6.223, 3.038], [10.733, 10.301, 2.848], [4.238, 1.187, 5.167], [4.204, 8.715, 2.855], [4.379, 6.857, 0.172], [8.343, 10.417, 1.042], [10.133, 2.357, 7.055], [0.134, 6.629, 10.35], [4.715, 0.518, 2.065], [4.06, 1.465, 7.733], [7.889, 0.113, 6.703], [6.49, 6.289, 4.767], [8.289, 9.033, 4.101], [7.416, 1.644, 2.367], [0.001, 4.782, 4.96], [1.521, 1.66, 5.649], [7.644, 4.433, 2.797], [10.981, 10.116, 10.379], [9.919, 9.555, 7.738], [5.274, 4.632, 6.38], [10.158, 7.9, 5.443], [5.845, 9.62, 5.197], [4.857, 7.291, 7.726], [1.724, 3.273, 8.273], [1.15, 7.754, 3.345], [9.182, 1.049, 9.33], [9.589, 6.737, 8.195], [0.425, 3.978, 2.311], [8.239, 3.618, 10.738], [2.044, 10.278, 4.868], [1.682, 0.263, 8.179], [1.398, 8.589, 8.816], [2.842, 6.129, 8.891]], "Sn": [[10.38, 8.32, 9.27], [3.157, 2.438, 9.273], [6.516, 0.344, 1.235], [5.645, 9.045, 7.085], [4.594, 5.301, 4.554], [2.009, 10.214, 10.038], [10.248, 6.152, 6.369], [2.767, 7.702, 7.647], [6.009, 8.122, 3.925], [1.184, 5.048, 9.35], [10.064, 8.248, 3.37], [4.115, 8.77, 0.799], [8.881, 1.639, 5.696], [8.797, 9.32, 6.065], [7.935, 8.386, 0.724], [2.703, 8.455, 4.381], [3.753, 5.035, 1.13], [6.936, 5.907, 6.709], [1.165, 5.575, 3.357], [2.889, 0.344, 6.474], [0.521, 0.624, 4.146], [7.342, 0.533, 8.713], [3.819, 1.79, 3.264]], "Zn": [[0.931, 7.523, 0.949]]}}, "structure_relaxed_by_dft": {"cubic_cell_side_angstrom": 10.978, "positions_angstrom": {"Ga": [[10.18, 10.626, 1.053], [6.777, 2.933, 3.419], [6.715, 5.638, 1.665], [9.622, 2.478, 10.463]], "In": [[5.451, 2.519, 6.43], [4.928, 5.908, 9.354], [10.663, 0.502, 7.898], [6.44, 3.276, 9.858], [0.912, 3.481, 6.361], [9.596, 4.144, 3.296], [1.446, 2.541, 1.172], [8.898, 5.468, 9.796]], "O": [[3.874, 9.58, 9.94], [8.49, 8.642, 9.835], [0.753, 5.367, 7.386], [4.254, 7.314, 4.952], [3.628, 9.484, 6.96], [2.395, 1.207, 10.642], [8.624, 5.042, 6.148], [6.43, 1.215, 10.435], [10.562, 1.544, 0.782], [6.881, 2.31, 7.971], [9.975, 2.165, 4.075], [10.145, 10.945, 5.545], [7.813, 6.372, 0.309], [1.897, 1.273, 2.85], [3.35, 3.213, 1.92], [2.162, 6.099, 1.681], [5.629, 4.583, 0.399], [6.907, 5.404, 8.677], [2.084, 9.091, 0.836], [2.387, 4.045, 10.707], [7.233, 2.576, 5.194], [5.057, 3.302, 3.968], [4.976, 5.716, 2.624], [4.598, 3.761, 9.064], [2.649, 4.821, 4.505], [9.945, 8.369, 1.333], [7.034, 7.459, 2.34], [6.165, 9.987, 8.646], [7.391, 7.965, 6.807], [1.791, 7.493, 5.964], [6.046, 9.378, 0.779], [10.511, 3.998, 9.801], [10.129, 6.212, 3.021], [10.723, 10.27, 2.846], [4.246, 1.166, 5.154], [4.193, 8.7, 2.854], [4.39, 6.851, 0.178], [8.333, 10.408, 1.061], [10.126, 2.366, 7.042], [0.119, 6.62, 10.333], [4.691, 0.524, 2.027], [4.057, 1.463, 7.714], [7.876, 0.115, 6.696], [6.493, 6.294, 4.762], [8.265, 9.027, 4.092], [7.397, 1.578, 2.462], [0.006, 4.781, 4.952], [1.53, 1.662, 5.634], [7.639, 4.42, 2.771], [10.967, 10.105, 10.361], [9.928, 9.549, 7.714], [5.272, 4.634, 6.383], [10.129, 7.886, 5.423], [5.837, 9.619, 5.183], [4.849, 7.279, 7.716], [1.719, 3.254, 8.268], [1.139, 7.741, 3.343], [9.183, 1.04, 9.328], [9.561, 6.737, 8.184], [0.429, 3.969, 2.308], [8.226, 3.615, 10.753], [2.024, 10.262, 4.861], [1.693, 0.262, 8.167], [1.388, 8.574, 8.799], [2.84, 6.122, 8.896]], "Sn": [[10.35, 8.321, 9.257], [3.16, 2.424, 9.261], [6.512, 0.34, 1.251], [5.629, 9.029, 7.066], [4.591, 5.299, 4.562], [2.008, 10.196, 10.016], [10.253, 6.152, 6.363], [2.758, 7.683, 7.638], [6.011, 8.121, 3.912], [1.186, 5.04, 9.348], [10.035, 8.231, 3.349], [4.102, 8.761, 0.796], [8.87, 1.647, 5.688], [8.789, 9.319, 6.052], [7.915, 8.386, 0.704], [2.696, 8.444, 4.383], [3.755, 5.028, 1.133], [6.944, 5.902, 6.699], [1.161, 5.571, 3.349], [2.888, 0.34, 6.456], [0.515, 0.623, 4.134], [7.347, 0.513, 8.717], [3.816, 1.777, 3.262]], "Zn": [[0.934, 7.521, 0.938]]}}, "run_times": ["r²SCAN response to a field in our DFT code, 4 runs (98 to 101 atoms): 26 to 31 s each on one H100."]}